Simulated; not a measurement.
{"formula": "SrMgSn", "space_group": "P6_3mc", "property": "plasma frequency and Fermi velocity", "method": {"name": "r²SCAN", "program": "The DFT code and BoltzTraP2 26.3.1", "known_error": "In our tests on 28 metals, its plasma frequencies missed the measured ones by 13% in the median and were mostly too high, most of all in the magnets Fe and FeSn, at 1.7 and 2.6 times the measured."}, "notes": ["BoltzTraP2 interpolated the bands from 222 irreducible k-points. The sums over the Fermi surface are at 300 K, without spin–orbit coupling. The plasma frequency is Drude's, unscreened. All electrons are taken to have one mean free path λ, which isn't calculated. Correlations that make electrons heavier are left out."], "caution": "Some of these results are doubtful; see the notes after them.", "structure": {"cell": {"a": 5.005, "c": 8.252}, "sites": [["Sr", "2a", 0, 0, 0], ["Mg", "2b", "1/3", "2/3", 0.2177], ["Sn", "2b", "1/3", "2/3", 0.7879]], "relaxed_in": "r²SCAN", "starting_structure": "a calculated one from the Alexandria database"}, "values": {"plasma_frequency_eV": 0.81, "rms_fermi_velocity_1e5_m_per_s": 3.69, "resistivity_times_mean_free_path_1e-16_ohm_m2": 290, "lowest_plasma_frequency_eV": 0.8, "highest_plasma_frequency_eV": 0.83, "resistivity_times_mean_free_path_along_best_axis_1e-16_ohm_m2": 279, "resistivity_times_mean_free_path_along_worst_axis_1e-16_ohm_m2": 295}, "ground_state": {"method": "r²SCAN", "program": "dft", "energy_above_hull_meV_per_atom": 51, "magnetic_order": "none"}, "notes_on_the_results": {"notes": ["The plasma frequency is 0.80 eV in the ab plane and 0.83 along c, with a root mean square of 0.81. On their own k-mesh, these sums have 0.055 states per eV and atom at the Fermi level.", "The resistivity times λ is 295 × 10⁻¹⁶ Ω m² in the ab plane and 279 along c, with a harmonic mean of 290.", "In this method it has few carriers, whose number rests on a slight overlap of the bands, so these figures are only rough.", "The remaining notes are on the crystal's structure and ground state.", "The crystal lies 51 meV per atom above another structure of this formula, a measured one (COD 1523525) in space group Pnma.", "The ground state's bands, in r²SCAN, touch or overlap only slightly, and that functional can close a real gap."]}, "run_times": {"this_property": ["r²SCAN single point with band energies, 2 runs (6 atoms, 320 k-points): 28 s (bands at 48 k-points) and 31 s (bands at 105 k-points) on 4 vCPUs (Intel Xeon).", "r²SCAN single point with band energies, 3 runs (6 atoms, 320 k-points): from 11 s (bands at 222 k-points) to 29 s (bands at 320 k-points) on 16 vCPUs (Intel Xeon), summing to 60 s.", "BoltzTraP2, band interpolation and Boltzmann transport, 3 runs (6 atoms, 4 bands): from 4 s (105 irreducible k-points) to 5 s (222 irreducible k-points) on 4 vCPUs (AMD EPYC), summing to 14 s.", "Together these used 21 vCPU-minutes."]}}